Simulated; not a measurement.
{"formula": "Sr2AuP", "space_group": "R-3m", "property": "band gap", "method": {"name": "HSE06, without phonons or spin–orbit coupling, but for the values that name the coupling", "program": "dft", "known_error": "In our tests on 27 semiconductors to which it gave under 1 eV, HSE06 missed the measured gap by 0.2 eV on average."}, "notes": ["The change that spin–orbit coupling makes to the gap is from HSE06 made self-consistent with it.", "In our tests on 16 gaps under 4 eV, HSE06 with the coupling was 0.2 eV narrower than measured on average, and it can be 1 eV narrower in an ionic crystal.", "Coordinates of k are in the reciprocal axes of the conventional cell."], "values": {"band_gap_eV": 0.83, "gap_type": "indirect", "valence_top_at": "zone-boundary point k = (0, 0, 1.5)", "conduction_bottom_at": "zone-boundary point k = (0.5, 0, 0.5)", "least_direct_gap_eV": 0.96, "least_direct_gap_at": "zone-boundary point k = (0.5, 0, 0.5)", "band_gap_with_spin_orbit_eV": 0.72, "least_direct_gap_with_spin_orbit_eV": 0.89}, "structure": {"cell": {"a": 4.504, "c": 21.026}, "sites": [["Sr", "6c", 0, 0, 0.2391], ["Au", "3a", 0, 0, 0], ["P", "3b", 0, 0, 0.5]], "relaxed_in": "r²SCAN+rVV10", "starting_structure": "a calculated one from the Alexandria database"}, "ground_state": {"method": "r²SCAN+rVV10", "program": "dft", "energy_above_hull_meV_per_atom": 94, "band_gap_eV": 0.53, "band_gap_with_spin_orbit_eV": 0.45, "magnetic_order": "none"}, "notes_on_the_results": {"notes": ["The remaining notes are on the crystal's structure and ground state.", "Another structure of this formula, one from Alexandria in space group P2_1/m, lies 57 meV per atom below the crystal."]}, "run_times": {"this_property": ["HSE06 single point with band energies (4 atoms, 108 k-points, bands at 2 k-points): 28 s on 16 vCPUs (Intel Xeon).", "HSE06 single point (4 atoms, 32 k-points): 9 s on 16 vCPUs (Intel Xeon).", "HSE06+SOC single point (4 atoms, 32 k-points): 46 s on 16 vCPUs (Intel Xeon).", "Together these used 22 vCPU-minutes."]}}